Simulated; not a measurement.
{"formula": "Sc9Mg3O2", "space_group": "P-3m1", "property": "magnetic ground state among collinear orders", "method": {"name": "r²SCAN", "program": "dft", "known_error": "On metals with no moment on V to Ni or in an f shell in our tests, it told rightly whether a magnet has a net moment or is an antiferromagnet in 4 of 7, gave moments to 7 of 18 that have no magnetic order, and made weak magnets' moments several times too large. Its competing phases and elements may have used one too. Put on one zero, their energies agreed within 0.13 meV per atom in nine of ten, but about one magnetic run in fifty ended in another state."}, "notes": ["The moments are spins alone, and a site's is that within a sphere whose radius is about 0.4 of its atom's shortest bond.", "A label such as Sc2 counts that element's sites, in the structure's order.", "The polarisation is averaged over about 0.1 eV."], "caution": "Some of these results are doubtful; see the notes after them.", "structure": {"cell": {"a": 6.397, "c": 7.84}, "sites": [["Sc", "3e", 0.5, 0, 0], ["Sc", "6i", 0.1698, 0.8302, 0.3275], ["Mg", "1a", 0, 0, 0], ["Mg", "2d", "1/3", "2/3", 0.6643], ["O", "2d", "1/3", "2/3", 0.1584]], "relaxed_in": "r²SCAN", "starting_structure": "a calculated one from the Alexandria database"}, "values": {"magnetic_order": "ferromagnetic", "kind_of_order_is_decided_in_this_method": false, "net_moment_μB_per_formula_unit": 0.58, "magnetisation_T": 0.024, "site_moments_μB": {"Sc2": 0.04}, "spin_polarisation_at_fermi_level_percent": 12, "list_of_orders": [{"order": "parallel spins", "energy_meV_per_magnetic_atom": 0}, {"order": "no moments", "energy_meV_per_magnetic_atom": 1.2}]}, "ground_state": {"method": "r²SCAN", "program": "dft", "energy_above_hull_meV_per_atom": 36}, "notes_on_the_results": {"notes": ["By their coarse meshes of k-points, the list's energies can be several meV off.", "The magnetic order is undecided, since the lowest states are too close to rank with confidence. One of them has no moments, and the values are for another. DFT often gives a metal weak moments that the real one lacks, so this one's may not be real.", "This is the lowest state found from eight collinear starts. The list's distances and energies, per magnetic atom, are from rougher runs with fewer k-points, on the structure relaxed from parallel spins. With the full k-points, and relaxed only where that promised a gain, the best other state lies 0.2 meV per magnetic atom higher. The atoms that count as magnetic here are 2/3 of the Sc."]}}